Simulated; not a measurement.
{"formula": "Y2CuFeO6", "space_group": "P2_1/c", "property": "band gap and magnetic moments under pressure", "method": {"name": "r²SCAN+U (U = 2.5 eV on Fe), from cells of slightly less and more volume with the shape and atoms relaxed, at 0 K", "program": "dft", "known_error": "In our tests of r²SCAN on nine mostly stiff crystals without moments, the gap's dE/d ln V was on average 1.0 eV from the measured one and its dE/dP 7 meV per GPa, though a soft crystal's error per GPa can be many times that, and those tests say nothing of a magnet's slopes."}, "notes": ["The remaining notes are on the crystal's structure and ground state.", "r²SCAN binds monovalent Cu in oxides too weakly against divalent Cu and the metal, by about 0.1 eV for each Cu atom in our test against measurement. So it makes Cu₂O unstable against CuO and Cu, though the real one is stable.", "r²SCAN+U can choose the wrong magnetic order, or give one to a crystal that really has none."], "caution": "Some of these results are doubtful; see the notes after them.", "structure": {"cell": {"a": 5.246, "b": 5.57, "c": 9.153, "beta": 124.63}, "sites": [["Y", "4e", 0.2309, 0.0713, 0.7497], ["Cu", "2a", 0, 0, 0], ["Fe", "2d", 0.5, 0, 0.5], ["O", "4e", 0.1411, 0.1955, 0.4463], ["O", "4e", 0.2523, 0.6984, 0.445], ["O", "4e", 0.3563, 0.0351, 0.25]], "relaxed_in": "r²SCAN+U (U = 2.5 eV on Fe)", "starting_structure": "a calculated one from the Alexandria database"}, "values": {"gap_slope_with_pressure_meV_per_GPa": 3.9, "gap_slope_with_log_volume_eV": -0.73, "least_direct_gap_slope_with_log_volume_eV": -0.76, "log_moment_slope_with_log_volume": 0.18, "hydrostatic_bulk_modulus_GPa": 190}, "ground_state": {"method": "r²SCAN+U", "program": "dft", "energy_above_hull_meV_per_atom": 8, "band_gap_eV": 0.84, "magnetic_order": "ferrimagnetic"}, "notes_on_the_results": {"notes": ["With 2% less and more volume (steps of 0.02 in ln V), and the shape and atoms relaxed, in the same magnetic order, the pressure changes by +3.97 and −3.63 GPa, which is a bulk modulus of 190 GPa. Each 1% of volume changes a by 0.34%, b by 0.30% and c by 0.36%, and the angles too.", "The r²SCAN+U gap changes by +12 meV when squeezed and by −18 meV when stretched, so dE/d ln V is −0.73 eV and dE/dP is 3.9 meV per GPa.", "The least direct gap changes by +12 meV when squeezed and by −18 meV when stretched, so its dE/d ln V is −0.76 eV and its dE/dP is 4.0 meV per GPa.", "The integral of the spin density's size, which is 0.58 μB per atom, changes by −0.36% when squeezed and by +0.34% when stretched, so d ln m/d ln V is 0.18. The net moment doesn't change.", "A slope of under 1 eV in the volume is within the method's error, so even its sign is unsure.", "The remaining notes are on the crystal's structure and ground state.", "The crystal has moments on Cu, which has no U, and in our tests on such compounds the gap in r²SCAN+U was typically a third of HSE06's."]}, "run_times": {"this_property": ["r²SCAN+U relaxation in a fixed cell, 7 runs (20 atoms, 200 k-points, spin-polarised): from 28 s (1 step) to 54 s (4 steps) on 16 vCPUs (AMD EPYC), summing to 4.8 min.", "r²SCAN+U single point with band energies, 3 runs (20 atoms, 200 k-points, spin-polarised): from 26 s (bands at 56 k-points) to 28 s (bands at 71 k-points) on 16 vCPUs (AMD EPYC), summing to 81 s.", "Together these used 98 vCPU-minutes."]}}